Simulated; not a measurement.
{"formula": "Ba6Rh2AsI3", "space_group": "C2/m", "property": "band gap", "method": {"name": "HSE06, without phonons or spin–orbit coupling, but for the values that name the coupling", "program": "dft", "known_error": "In our tests on 13 compounds of Ru, Rh or Os without moments, to which it gave under 2.3 eV, HSE06's gap was always wider than the measured one, by 0.35 eV on average."}, "notes": ["The change that spin–orbit coupling makes to the gap is from HSE06 made self-consistent with it.", "Coordinates of k are in the reciprocal axes of the conventional cell."], "structure": {"cell": {"a": 8.019, "b": 13.888, "c": 8.698, "beta": 107.92}, "sites": [["Ba", "4i", 0.2796, 0, 0.804], ["Ba", "8j", 0.2381, 0.1725, 0.1973], ["Rh", "4g", 0, 0.333, 0], ["As", "2a", 0, 0, 0], ["I", "2d", 0, 0.5, 0.5], ["I", "4h", 0, 0.1636, 0.5]], "relaxed_in": "r²SCAN+rVV10", "starting_structure": "a calculated one from the Alexandria database"}, "values": {"band_gap_eV": 1.26, "gap_type": "direct", "valence_top_at": "zone-boundary point k = (0, 0, 0.5)", "conduction_bottom_at": "zone-boundary point k = (0, 0, 0.5)", "least_direct_gap_eV": 1.26, "band_gap_with_spin_orbit_eV": 1.26, "least_direct_gap_with_spin_orbit_eV": 1.26}, "ground_state": {"method": "r²SCAN+rVV10", "program": "dft", "energy_above_hull_meV_per_atom": 0, "band_gap_eV": 1.18, "band_gap_with_spin_orbit_eV": 1.18, "magnetic_order": "none"}, "notes_on_the_results": {"notes": ["The valence bands are as high at a point near k = (0.06, 0, −0.27), to within 0.01 eV."]}, "run_times": {"this_property": ["HSE06 single point with band energies (12 atoms, 36 k-points, bands at 4 k-points): 37 s on 32 vCPUs (Intel Xeon).", "HSE06 single point with band energies (12 atoms, 8 k-points, bands at 2 k-points): 20 s on 16 vCPUs (Intel Xeon).", "HSE06+SOC single point with band energies (12 atoms, 8 k-points, bands at 2 k-points): 85 s on 32 vCPUs (Intel Xeon).", "Together these used 70 vCPU-minutes."]}}